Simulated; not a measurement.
{"fragment": "CH2", "formula": "CH2", "covered_by": "Si*, 24 in the cell, or 15.7 a nm²", "face": "TaSi₂(10-12)", "about": "Part of a network of reactions for the thermal atomic layer deposition of TaSi2 on itself. The slab was cut from the crystal at rev-vdW-DF2's lattice (a = 4.800, c = 6.586 Å), and is 7.6 Å thick, with its lowest 52% of atoms held and Si outermost. In rev-vdW-DF2 it had the lowest surface energy of 24 endings of 6 low-index faces that aren't polar, each in its smallest cell, at chemical potentials midway between those of the film's equilibria with its two neighbouring solids. In rev-vdW-DF2's tests of this slab with Cl, CO and an adatom, a finer k-mesh than the energies' moved an energy of adsorption by up to 0.009 eV (0.6%), a wider cell (where the site was the same) by 0.01 eV (0.7%), and more held layers by 0.06 eV (3.8%), where the percentages are of those energies' mean size.", "method": "Plane-wave PAW DFT in our DFT code. rev-vdW-DF2 made the structures and vibrations, from starts that learned potentials proposed, and r²SCAN+rVV10, optB88-vdW and RPBE are single points on those structures. optB88-vdW is close kin to rev-vdW-DF2, so their agreement shows little. RPBE has no dispersion, so it binds large fragments too weakly, to the slab and to each other. A star marks what is adsorbed. Energies are electronic, with no zero-point energy unless they say so. PET-MAD ran with D3 dispersion. The slab is Ta27Si60, with its lowest 45 atoms held, in a cell of 1.53 nm² by 25 Å, with a dipole correction. Its k-mesh is 2×2 shifted for structures and 3×3 shifted for energies, which are extrapolated from a Gaussian smearing of 0.2 eV. Each energy had a search for lower electronic states. rev-vdW-DF2's also tested for a magnet, and the other methods have spin only where it found one. In a bond or a structure the slab's atoms are marked (s) and the layer's (l), and z is from the slab's highest atom under the layer alone. Atoms count as bonded within 1.22 times the sum of their covalent radii plus 0.1 Å, and hollows of different stacking aren't told apart. Wavenumbers are with the slab held still, so by the reduced mass the stretch of a bond to one of its atoms is too low, by up to about half where that atom is much the lighter. The layer is held still too, so the stretch of a heavy atom's bond to one of its light atoms can be several times too low. The layer serves as the surface. Its atoms stay near their places in the lowest arrangement found in which all touch the slab, and none of the slab's moves by over about 1.8 Å. Each energy is taken against that layer alone. Whatever the equation names is added to the whole layer. Whether such a layer would form, or last at a process's temperature, isn't tested here.", "the_layer_alone_in_rev-vdW-DF2": {"copies_by_their_bonds": {"Si to 1 Si": 7, "Si to 1 Si and 1 Ta": 4, "Si to 2 Si and 1 Ta": 4, "Si to 3 Si and 1 Ta": 3, "no bond to the slab": 2, "Si to 1 Si and 2 Ta": 2, "Si to 3 Si and 2 Ta": 1, "Si to 2 Si and 2 Ta": 1}, "contacts_of_bonding_length_between_copies": {"Si–Si": 36}, "it_rebuilds_the_face": "It moves atoms of the slab by up to about 1.6 Å."}, "known_errors": ["Against 9 binding energies of H, O and small molecules on Ru, Rh and Ir, derived from measurements, the mean absolute error was 0.33 eV (29% of the mean size) in rev-vdW-DF2, 0.49 (43%) in r²SCAN+rVV10, 0.33 (29%) in optB88-vdW and 0.29 (25%) in RPBE. In rev-vdW-DF2, all of them were too strong. RPBE's error is mostly that of NH₃ and two alkanes, which it binds too weakly or not at all. In rev-vdW-DF2, 7 differences between them of over 0.2 eV (0.61 on average) were 25% off, and 100% had the right sign. So rev-vdW-DF2 missed our pass mark (0.2 eV and 25%, with differences under 50% off and 85% right in sign). Trends between faces are barely tested. No measured case had a halogen, a precursor or a large ligand, or was on Mo or a compound.", "That check is of clean faces. Among spectators only two values were checked, water's binding among O on Ru and CO's barrier to burning among O on Rh (with 0.44 of a layer, against the measured 0.5), and the mean absolute error was 0.18 eV (20% of the mean size) in rev-vdW-DF2, 0.33 (37%) in r²SCAN+rVV10, 0.18 (21%) in optB88-vdW and 0.27 (30%) in RPBE. These are too few for a pass.", "A lower arrangement may exist. A fragment that is no step's reactant has seldom had such a start.", "Of 161 random states and tops on covered faces, a search twice as long from another seed found one lower by over 0.1 eV for 29 (18%), by 1.12 eV at most, and only a higher one for 25. It found one for 1 of the 2 that had none.", "In 14 random cases with no spin in the narrower cells, VASP's r²SCAN+rVV10 gave the saddles' heights over their two ends within 0.008 eV of this program's on average (1.0% of their mean size), and 0.04 eV at worst."], "search": "The learned potential PET-MAD relaxed 32 starts, and then 16 changes to the lowest. Another learned potential relaxed the lowest again, with more starts. DFT relaxed 2 of the proposed structures.", "reaction": "CH4(g) → CH2* + H2(g)", "its_energy_eV": {"covered": {"rev-vdW-DF2": -0.2, "r²SCAN+rVV10": -0.27, "optB88-vdW": -0.25, "RPBE": 0.14, "range": "0.41 eV, 191% of their mean size (0.07 eV without RPBE)", "signs": "differ, but only by RPBE's"}, "clean": {"rev-vdW-DF2": 0.53, "r²SCAN+rVV10": 0.56, "optB88-vdW": 0.51, "RPBE": 1.04}}, "rise_from_the_clean_face_eV": {"rev-vdW-DF2": -0.73, "r²SCAN+rVV10": -0.83, "optB88-vdW": -0.75, "RPBE": -0.9, "range": "0.17 eV, 21% of their mean size (0.10 eV without RPBE)", "signs": "agree"}, "in_rev-vdW-DF2": {"bonded": "C to 2 Si", "bonded_on_the_clean_face": "C to 1 Si and 2 Ta; H to 1 Ta", "bonds_to_the_slab_Å": {"C1–Si(l)": [1.9, 1.93]}, "own_bonds_Å": {"C1–H2": 1.1, "C1–H3": 1.1}, "bader_charge_e": -1.26, "bader_charges_e": {"C1": -1.34, "H2": 0.04, "H3": 0.04}, "work_function_eV": {"the_layer_alone": 4.69, "with_it": 4.55}, "wavenumbers_cm-1": "178 508 561 613 861 924 1332 2953 3016", "structure_Å": "C1 0.00 0.00 3.25; H2 0.92 -0.49 3.60; H3 -0.65 0.22 4.11; Si(l) 0.32 1.56 2.16; Si(l) -0.91 -0.99 1.90"}, "doubts": ["Some of these results are doubtful; see the notes after them."], "notes_on_the_results": {"doubts": ["CH2* on the clean face moves an atom of the slab by 0.92 Å, so it doesn't simply lie on the face as that was cut.", "The layer itself may not last. In rev-vdW-DF2 a structure of it in which a copy rose out of contact with the slab lay 0.34 eV lower, and was set aside."]}, "run_times": ["a search for a fragment's layers with the learned potential PET-MAD (120 atoms): 3,167 s on 16 vCPUs (AMD EPYC).", "anneals by molecular dynamics, and relaxations with a learned potential, and not DFT (111 atoms): 125 s on one shared H100.", "relaxations with a learned potential, and not DFT, 2 runs (111 to 114 atoms): 2 to 11 s each on one shared H100.", "rev-vdW-DF2 relaxation of a slab in our DFT code, 7 runs (111 to 114 atoms): 98 to 410 s each on 16 vCPUs (AMD EPYC, Intel Xeon).", "rev-vdW-DF2 single point on a slab in our DFT code, with a search for lower electronic states, 4 runs (111 to 114 atoms): 102 to 669 s each on 16 vCPUs (AMD EPYC, Intel Xeon).", "a search for a fragment's poses with the learned potential PET-MAD (114 atoms): 178 s on 16 vCPUs (Intel Xeon).", "r²SCAN+rVV10 single point on a slab in our DFT code, with a search for lower electronic states, 2 runs (111 to 114 atoms): 198 to 291 s each on 16 vCPUs (AMD EPYC, Intel Xeon).", "optB88-vdW single point on a slab in our DFT code, with a search for lower electronic states, 2 runs (111 to 114 atoms): 78 to 95 s each on 16 vCPUs (AMD EPYC).", "RPBE single point on a slab in our DFT code, with a search for lower electronic states, 2 runs (111 to 114 atoms): 93 to 103 s each on 16 vCPUs (Intel Xeon).", "rev-vdW-DF2 force constants of an adsorbate by finite differences in our DFT code (114 atoms): 479 s on 16 vCPUs (Intel Xeon)."]}